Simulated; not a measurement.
{"formula": "BaRh2SnSb", "space_group": "P4/nmm", "property": "magnetocrystalline anisotropy and orbital moments", "method": {"name": "r²SCAN with spin–orbit coupling, in the projected form, by second variation, summed by tetrahedra", "program": "dft", "known_error": "On 20 ferromagnetic metals in our tests, given their measured structures and orders, it had the measured easy direction for 16 and the anisotropy constant within a factor of two for 10, but another order can reverse its sign. r²SCAN has no unique form for spins that can tilt. On 60 random magnets with small cells, in the DFT code but with smearing, older PAW data and coarser k-meshes, the spin–orbit part in its multicollinear form, which we trust less, differed from the projected form's by a median of 21%, and had the other sign for 6. In the projected form, second variation came within 10% of self-consistent runs for 56 of the 58 of those that had both."}, "notes": ["The anisotropy is for 0 K, and includes the dipolar energy. We haven't tested the orbital moments against measurements.", "The remaining notes are on the crystal's structure and ground state.", "The magnetic orders were compared without spin–orbit coupling, which is strong on Rh, and can change which is lowest."], "caution": "The crystal's structure or ground state is in some doubt; see the notes after the results.", "values": {"anisotropy_constant_MJ_per_m3": 0.12, "anisotropy_energy_meV_per_magnetic_atom": 0.09, "easy_axis": "c", "direction_is_clear_of_the_k_point_error": true, "orbital_moments_μB": {"spins along c": {"Rh1": 0.059, "Sb": 0.003}, "spins along a": {"Rh1": 0.023, "Sb": 0.002}}}, "structure": {"origin_choice": 2, "cell": {"a": 4.607, "c": 10.933}, "sites": [["Ba", "2c", 0.25, 0.25, 0.2474], ["Rh", "2a", 0.75, 0.25, 0], ["Rh", "2c", 0.25, 0.25, 0.6295], ["Sn", "2b", 0.75, 0.25, 0.5], ["Sb", "2c", 0.25, 0.25, 0.8771]], "relaxed_in": "r²SCAN", "starting_structure": "a calculated one from the Open Quantum Materials Database"}, "ground_state": {"method": "r²SCAN", "program": "dft", "energy_above_hull_meV_per_atom": 29, "magnetic_order": "antiferromagnetic", "kind_of_order_is_decided_in_this_method": false}, "notes_on_the_results": {"notes": ["In the calculated order, spins are parallel out to 10.30 Å, and opposed in all of the Rh1–Rh1 pairs at 10.93 Å and in all at 11.41 Å. An element's sites are numbered as they come in the structure. The real crystal's pattern can be another.", "Spin–orbit coupling is added to the collinear state by second variation. In r²SCAN the spin moments within atomic spheres are Rh1 ±0.37 μB.", "The easy axis is c. Spins at right angles to it, along a, cost 0.090 meV per magnetic atom more, so K = 0.124 MJ/m³, to within about 0.004 from the k-points and how they are summed.", "In meV per magnetic atom, the energy along a less that along c is made of +0.085 from spin–orbit coupling in second variation with smearing, +0.006 from removing the smearing and −0.002 from the dipolar fields between the atoms (without a sample's shape). Half the change in each element's spin–orbit energy is Ba +0.004, Rh +0.043, Sn −0.004, Sb +0.038. That splits what two elements cause together equally between them, and would add up to the first part if second order were exact.", "Orbital moments are means over a site's atoms, projected on orthogonalised (Löwdin) atomic orbitals, in second variation, and positive where parallel to the atom's spin.", "The dipolar part is summed over the spin density of the run without spin–orbit coupling. It leaves out each atom's field on itself, taking an atom to be all the points that lie nearest to it.", "In its projected form, r²SCAN sees the spin density only along the direction that is being tested, so a tilt of the spins away from that direction has no exchange field.", "The finest k-mesh has 784 points. The directions' energies are summed on it by tetrahedra, which have no smearing but converge more slowly with the k-mesh. The density, the spin and orbital moments and the elements' shares have a Gaussian smearing of 0.1 eV. The PAW data and the cutoff, of 495 eV, are the defaults of the DFT code.", "The remaining notes are on the crystal's structure and ground state.", "The magnetic order is undecided, since the lowest states are too close to rank with confidence. DFT often gives a metal weak moments that the real one lacks, so this one's may not be real."]}, "run_times": {"this_property": ["r²SCAN single point (20 atoms, 98 k-points, spin-polarised): 53 s on 8 vCPUs (Intel Xeon).", "NumPy and SciPy, dipolar sum over the spin density: 18 s on 8 vCPUs (Intel Xeon).", "r²SCAN single point with force-theorem magnetic anisotropy, continued from the converged state, 2 runs (20 atoms, 98 k-points, spin-polarised): 3.6 min and 14 min (784-point k-mesh for the non-self-consistent bands) on 8 vCPUs (Intel Xeon).", "Together these used 2.5 vCPU-hours."]}}